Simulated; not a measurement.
{"formula": "YWN3", "space_group": "Ama2", "property": "piezoelectric response", "method": {"name": "r²SCAN, from the Berry phases and stresses of strained cells, the Born charges and the vibrations at Γ, at 0 K", "program": "dft", "known_error": "In our tests of r²SCAN on three crystals like wurtzite, d₃₃ was 2 to 20% from the measured one, and a soft crystal's coefficients, or those whose electrons' and atoms' parts largely cancel, can be much further off."}, "notes": ["The coefficients are the independent ones of one domain, in Voigt's notation, with x along a and y in the plane of a and b. e is for a held strain, and d for a free crystal. Both change sign in the inverted crystal.", "The values leave out spin–orbit coupling.", "The remaining notes are on the crystal's structure and ground state.", "The gap in r²SCAN is typically 20 to 30% too narrow, by our tests."], "caution": "The crystal's structure or ground state is in some doubt; see the notes after the results.", "structure": {"cell": {"a": 3.746, "b": 14.556, "c": 5.427}, "sites": [["Y", "4b", 0.25, 0.1704, 0], ["W", "4b", 0.25, 0.4117, 0.0486], ["N", "4b", 0.25, 0.0553, 0.6384], ["N", "4b", 0.25, 0.3033, 0.2284], ["N", "4b", 0.25, 0.3827, 0.7273]], "relaxed_in": "r²SCAN", "starting_structure": "a calculated one from the Materials Project"}, "values": {"largest_longitudinal_e_C_per_m2": 0.95, "largest_longitudinal_d_pC_per_N": 4.5, "largest_shear_d_pC_per_N": 9.1, "size_of_hydrostatic_d_pC_per_N": 1.7, "largest_longitudinal_g_mV_m_per_N": 24.1, "largest_thickness_coupling_k2_percent": 1.8, "largest_shear_thickness_coupling_k2_percent": 2.9, "largest_clamped_film_e31f_C_per_m2": 0.74, "largest_harvesting_figure_GPa": 3.2, "e_C_per_m2": {"e15": -0.74, "e24": 0.32, "e31": -0.81, "e32": 0.12, "e33": -0.33}, "d_pC_per_N": {"d15": -7.9, "d24": 9.1, "d31": -3.1, "d32": 2.8, "d33": -1.4}, "elastic_constants_GPa": {"C11": 326, "C12": 113, "C13": 87.2, "C22": 203, "C23": 72.3, "C33": 183, "C44": 35.5, "C55": 93.1, "C66": 85.7}}, "ground_state": {"method": "r²SCAN", "program": "dft", "energy_above_hull_meV_per_atom": 35, "magnetic_order": "none"}, "notes_on_the_results": {"notes": ["The longitudinal e is largest in size along (x, y, z) = (0.78, 0.00, 0.62), at −0.95 C/m². Of that, −0.46 comes from the electrons with the atoms held, and −0.49 from the atoms' shifts, to which the vibration at 107 cm⁻¹ (82% Y and 17% N, by kinetic energy) gives −0.31.", "A plate's most nearly longitudinal thickness vibration has a coupling k² of up to 1.8%, with the plate's normal along (x, y, z) = (0.69, 0.00, 0.72). Along it, the static permittivity with the cell held is 20.4, and the stiffness against stretching is 261 GPa. A shear thickness vibration's k² is up to 2.9%, with the normal along a. Its motion is along (x, y, z) = (0.00, 0.00, 1.00), with an e of 0.74 C/m² in size and a stiffness at zero field of 93.1 GPa. The static permittivity along that normal is 22.0.", "In a film that its substrate holds in the plane, the transverse coefficient e₃₁,f, which is the charge on its faces for a stretch in the plane, is up to 0.74 C/m² in size, with the film's normal along (x, y, z) = (0.00, 0.49, 0.87). With that normal, e₃₁,f is −0.74 C/m² for a stretch along (x, y, z) = (1.00, 0.00, 0.00), against −0.18 for one across that. Of the −0.74, −0.16 comes from the electrons with the atoms held, and −0.58 from the atoms' shifts. The harvesting figure e₃₁,f²/ε is up to 3.2 GPa, with the normal along (x, y, z) = (0.00, 0.48, 0.88), where the film's relative permittivity is 19.5.", "In size, the largest longitudinal d is 4.5 pC/N, along (x, y, z) = (0.79, 0.00, 0.62). The largest voltage coefficient g of a plate with electrodes on its faces, which is d over the free crystal's permittivity, both along its normal, is 24.1 mV m/N, along (x, y, z) = (0.77, 0.00, 0.64). The largest shear coefficient of any cut is 9.1 pC/N in size, with the field along b, and the shear in a plane that contains the field. The hydrostatic coefficient, which is the polarisation that an equal pressure on all sides gives, is 1.7 pC/N in size. For a field along the polar axis, in whichever sense gives the larger result, the least of the three principal strain coefficients is −2.8 pC/N.", "The remaining notes are on the crystal's structure and ground state.", "The crystal lies 35 meV per atom above another structure of this formula, one from our own calculations in space group Pnma."]}, "run_times": {"this_property": ["r²SCAN DFPT Γ-point phonons, permittivity and Born charges with their ground state (10 atoms, 96 k-points, further k-points of its own for the field's response): 54 s on 16 vCPUs (Intel Xeon).", "r²SCAN single point with Berry-phase polarisation, 7 runs (10 atoms, 175 k-points): 21 to 42 s each on 4 vCPUs (Intel Xeon), summing to 3.6 min.", "Together these used 29 vCPU-minutes."]}}